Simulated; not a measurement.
{"formula": "Ta4AlC3", "space_group": "P6_3/mmc", "property": "the elastic constants, and the bulk, shear and Young's moduli", "method": {"name": "small strains, starting from the crystal as relaxed in AM05", "program": "VASP 6.6.1", "run_in": "AM05", "as_run": ["VASP strained the relaxed crystal, in AM05."], "in_general": "The cell is strained slightly along each independent direction, its atoms are relaxed, and the elastic constants are read from the stresses, in the ground state's own method and magnetic order. The moduli are Hill's means for a dense polycrystal at 0 K. They say how a perfect crystal gives at first, and nothing of when it yields or breaks. Our DFT code, VASP or ABINIT gives the forces and stresses, and our own scripts fit the constants to them. Outside our DFT code they also relax the atoms, and they correct VASP's stress for its cutoff.", "caveats": ["Two forms have this group. This is α, of the Ti₄AlN₃ type, and β is calculated apart."]}, "notes": ["VASP strained the relaxed crystal, in AM05."], "caution": "Some of these results are doubtful; see the notes after them.", "structure": {"cell": {"a": 3.103, "c": 24.088}, "sites": [["Ta", "4e", 0, 0, 0.1571], ["Ta", "4f", "1/3", "2/3", 0.055], ["Al", "2c", "1/3", "2/3", 0.25], ["C", "2a", 0, 0, 0], ["C", "4f", "1/3", "2/3", 0.6079]], "relaxed_in": "AM05", "starting_structure": "a measured one from the Crystallography Open Database"}, "values": {"bulk_modulus_in_GPa": 252, "shear_modulus_in_GPa": 161, "Young's_modulus_in_GPa": 399}, "notes_on_the_results": {"notes": ["Elastic constants in GPa (atoms relaxed under strains of about 2%, x along a and y in the plane of a and b): C₁₁ = 471, C₁₂ = 161, C₁₃ = 155, C₃₃ = 392, C₄₄ = 186.", "A polycrystal, by Hill's mean: bulk modulus 252 GPa, shear modulus 161 GPa, Young's modulus 399 GPa, Poisson's ratio 0.24.", "A strain moves atoms by up to 0.07 Å, so a constant may depend on the strain's size."]}, "run_times": {"this_calculation": ["The learned potential PET-OMat, finite-difference Hessian to precondition DFT's relaxation, 5 runs (16 atoms): 8 to 11 s each on 4 vCPUs (Intel Xeon), summing to 49 s.", "VASP, AM05 relaxation in a fixed cell for the elastic constants, 5 runs (16 atoms, 1,083 k-points): from 6.5 min (3 steps) to 52 min (4 steps) on 32 vCPUs, summing to 2.2 h.", "VASP, AM05 single point for the elastic constants (16 atoms, 1,083 k-points): 7.0 min on 32 vCPUs (Intel Xeon).", "Together these used 73 vCPU-hours."]}}